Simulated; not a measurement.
{"formula": "VMnSi4", "space_group": "C2/m", "property": "plasma frequency and Fermi velocity", "method": {"name": "r²SCAN", "program": "The DFT code and BoltzTraP2 26.3.1", "known_error": "In our tests on 28 metals, its plasma frequencies missed the measured ones by 13% in the median and were mostly too high, most of all in the magnets Fe and FeSn, at 1.7 and 2.6 times the measured."}, "notes": ["BoltzTraP2 interpolated the bands from 853 irreducible k-points. The sums over the Fermi surface are at 300 K, without spin–orbit coupling. The plasma frequency is Drude's, unscreened. All electrons are taken to have one mean free path λ, which isn't calculated. Correlations that make electrons heavier are left out.", "These are the figures of the magnetic order that is given, and can change much with that order.", "The remaining notes are on the crystal's structure and ground state.", "r²SCAN can give a metal moments that are too large, or that the real one lacks, and can choose the wrong order."], "values": {"plasma_frequency_eV": 3.03, "rms_fermi_velocity_1e5_m_per_s": 3.69, "resistivity_times_mean_free_path_1e-16_ohm_m2": 20.5, "lowest_plasma_frequency_eV": 2.53, "highest_plasma_frequency_eV": 3.61, "resistivity_times_mean_free_path_along_best_axis_1e-16_ohm_m2": 15.3, "resistivity_times_mean_free_path_along_worst_axis_1e-16_ohm_m2": 28.0, "spin_polarisation_of_current_percent": 14}, "structure": {"cell": {"a": 8.112, "b": 3.128, "c": 6.086, "beta": 112.01}, "sites": [["V", "2a", 0, 0, 0], ["Mn", "2c", 0, 0, 0.5], ["Si", "4i", 0.3349, 0, 0.1721], ["Si", "4i", 0.3381, 0, 0.6649]], "relaxed_in": "r²SCAN", "starting_structure": "a calculated one from the Alexandria database"}, "ground_state": {"method": "r²SCAN", "program": "dft", "energy_above_hull_meV_per_atom": 39, "magnetic_order": "ferromagnetic"}, "notes_on_the_results": {"notes": ["The plasma frequency is 3.61 eV along b, 2.84 at 17° from [10−1] and 2.53 along [101], with a root mean square of 3.03.", "The resistivity times λ is 15.3 × 10⁻¹⁶ Ω m² along b, 22.3 at 15° from [10−1] and 28.0 at 2° from [101], with a harmonic mean of 20.5.", "The mean plasma frequency is 2.29 eV for the majority spin and 1.99 eV for the minority spin, which add in squares. In these sums the two spins have 0.14 and 0.17 states per eV and atom, with root-mean-square velocities of 4.12 and 3.28 × 10⁵ m/s. With one relaxation time, the current's spin polarisation is 14%, in favour of the majority spin."]}, "run_times": {"this_property": ["r²SCAN single point with band energies, 3 runs (6 atoms, 1,440 k-points, spin-polarised): from 12 s (bands at 262 k-points) to 14 s (bands at 320 k-points) on 16 vCPUs (AMD EPYC), summing to 40 s.", "BoltzTraP2, band interpolation and Boltzmann transport, 2 runs (6 atoms, 7 bands): 6 s (262 irreducible k-points) and 7 s (853 irreducible k-points) on 4 vCPUs (Intel Xeon).", "Together these used 12 vCPU-minutes."]}}